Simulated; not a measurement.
{"formula": "SrScIn2", "space_group": "P4/mmm", "property": "Bader charges", "method": {"name": "r²SCAN, with Bader's analysis of the density", "program": "our DFT code", "known_error": "In our tests on over 100 crystals, our DFT code's and VASP's mean charges of an element differed by 0.01 e in the median, and by about 0.3 e at most, in perchlorates, where our DFT code's match a calculation with all the electrons."}, "notes": ["A Bader charge is not an oxidation state: in a salt it's usually smaller, and in an alloy it also counts how the atoms share the space.", "Our own script averages the atoms' charges, and gives any maximum of the density on a bond between two like atoms of a non-metal or metalloid to those atoms.", "Electrons between the atoms, as in an electride, count as an atom's unless the density has a maximum there."], "values": {"mean_charges_e": {"Sr": 1.25, "Sc": 1.37, "In": -1.31}, "mean_basin_volumes_Å3": {"Sr": 21.2, "Sc": 14.1, "In": 37.0}}, "structure": {"cell": {"a": 3.766, "c": 7.702}, "sites": [["Sr", "1a", 0, 0, 0], ["Sc", "1b", 0, 0, 0.5], ["In", "2h", 0.5, 0.5, 0.2928]], "relaxed_in": "r²SCAN", "starting_structure": "a calculated one from the Alexandria database"}, "ground_state": {"method": "r²SCAN", "program": "our DFT code", "energy_above_hull_meV_per_atom": 49, "magnetic_order": "none"}, "run_times": {"this_property": ["Our DFT code, r²SCAN single point with Bader charges (4 atoms, 1,960 k-points): 21 s on 4 vCPUs (Intel Xeon)."]}}